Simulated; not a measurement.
{"formula": "Pd5Te7", "space_group": "C2/m", "property": "band gap", "method": {"name": "HSE06, without phonons or spin–orbit coupling", "program": "dft", "known_error": "In our tests HSE06 closed several narrow gaps, of up to 0.3 eV, and an optical one of 0.75 eV. A zero can also be false where the real crystal has a lower symmetry."}, "notes": ["The calculation keeps the crystal's symmetry, so it could miss a gap that needs orbitals or charges to order, or atoms to pair."], "structure": {"cell": {"a": 13.587, "b": 4.015, "c": 11.571, "beta": 112.05}, "sites": [["Pd", "2a", 0, 0, 0], ["Pd", "4i", 0.1094, 0, 0.4251], ["Pd", "4i", 0.3156, 0, 0.1548], ["Te", "2d", 0, 0.5, 0.5], ["Te", "4i", 0.0477, 0, 0.7971], ["Te", "4i", 0.2871, 0, 0.6367], ["Te", "4i", 0.3314, 0, 0.9133]], "relaxed_in": "r²SCAN", "starting_structure": "a calculated one from the Alexandria database"}, "values": {"band_gap_eV": 0.0, "band_gap_with_spin_orbit_eV": null}, "ground_state": {"method": "r²SCAN", "program": "dft", "energy_above_hull_meV_per_atom": 103, "band_gap_eV": 0.0, "band_gap_with_spin_orbit_eV": 0.0, "magnetic_order": "none"}, "notes_on_the_results": {"notes": ["HSE06 with spin–orbit coupling wasn't run, since so plain a metal would have no gap with it either."]}, "run_times": {"this_property": ["HSE06 single point with band energies (12 atoms, 54 k-points, bands at 13 k-points): 3.9 min on 16 vCPUs (AMD EPYC).", "HSE06 single point (12 atoms, 54 k-points): 2.2 min on 16 vCPUs (AMD EPYC).", "Together these used 97 vCPU-minutes."]}}